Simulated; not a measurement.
{"formula": "Rb2SmHoSe4", "space_group": "P2/m", "property": "effective masses", "method": {"name": "r²SCAN+rVV10 without spin–orbit coupling or phonons, as the bare bands' conductivity masses, averaged over each edge's carriers at 300 K", "program": "Our DFT code and BoltzTraP2 26.3.1", "known_error": "We have no test with 4f electrons in the core, and in our tests against HSE06 with spin–orbit coupling, r²SCAN's mean masses were 8% off for the electrons of 12 semiconductors and 13% off for the holes of nine, which were mostly too light."}, "notes": ["A carrier's mass is the harmonic mean over directions.", "The distance to the next band is the least at one k-point, among the states within 0.1 eV of the edge.", "Real 4f levels, which are left out, can lie within the gap, and then take the place of a band edge.", "Coordinates of k are in the reciprocal axes of the conventional cell.", "The remaining notes are on the crystal's structure and ground state.", "Sm and Ho are calculated as trivalent, with their 4f electrons held in the core, so those moments and levels are left out. Their PAW files are pslibrary's, regenerated with an added f projector that was set by agreement with VASP.", "Sm's empty 4f level may really lie below the conduction band, and narrow the gap.", "The gap in r²SCAN+rVV10 is usually too narrow, unless a real 4f level lies inside it."], "values": {"electron_mass_mₑ": 0.54, "electron_masses_by_direction_mₑ": {"along b": 0.46, "along a": 0.51, "normal to the ab plane": 0.72}, "electron_density_of_states_mass_mₑ": 1.1, "effective_density_of_conduction_states_at_300_K_per_cm3": 2.9e+19, "conduction_bottom_at": "zone-boundary point k = (0.5, 0.5, −0.5)", "distance_to_the_next_conduction_band_eV": 0.02, "hole_mass_mₑ": 0.71, "hole_masses_by_direction_mₑ": {"along a": 0.51, "along b": 0.51, "normal to the ab plane": 3.3}, "hole_density_of_states_mass_mₑ": 1.4, "effective_density_of_valence_states_at_300_K_per_cm3": 4.2e+19, "valence_top_at": "Γ", "distance_to_the_next_valence_band_eV": 0.0}, "structure": {"cell": {"a": 7.316, "b": 4.223, "c": 8.267, "beta": 107.14}, "sites": [["Rb", "1a", 0, 0, 0], ["Rb", "1e", 0.5, 0.5, 0], ["Sm", "1f", 0, 0.5, 0.5], ["Ho", "1g", 0.5, 0, 0.5], ["Se", "2m", 0.2391, 0, 0.7], ["Se", "2n", 0.273, 0.5, 0.3025]], "relaxed_in": "r²SCAN+rVV10", "starting_structure": "a calculated one from the Alexandria database"}, "ground_state": {"method": "r²SCAN+rVV10", "program": "our DFT code", "energy_above_hull_meV_per_atom": 3, "magnetic_order_without_4f_moments": "none"}, "notes_on_the_results": {"notes": ["The conduction band comes within 0.02 eV of its bottom at Γ too.", "Two bands meet at the valence top, to within 5 meV."]}, "run_times": {"this_property": ["Our DFT code, r²SCAN+rVV10 single point with band energies (8 atoms, 36 k-points, bands at 64 k-points): 22 s on 4 vCPUs (Intel Xeon).", "Our DFT code, r²SCAN+rVV10 single point with band energies, 5 runs (8 atoms, 36 k-points): from 6 s (bands at 126 k-points) to 21 s (bands at 281 k-points) on 16 vCPUs, summing to 58 s.", "BoltzTraP2, band interpolation and Boltzmann transport (8 atoms, 5 bands, 698 irreducible k-points): 28 s on 4 vCPUs (AMD EPYC).", "Together these used 19 vCPU-minutes."]}}